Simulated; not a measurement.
{"formula": "LaMg4Cu2", "space_group": "Cmmm", "property": "Bader charges", "method": {"name": "r²SCAN, with Bader's analysis of the density", "program": "our DFT code", "known_error": "In our tests on over 100 crystals, our DFT code's and VASP's mean charges of an element differed by 0.01 e in the median, and by about 0.3 e at most, in perchlorates, where our DFT code's match a calculation with all the electrons."}, "notes": ["Sites are numbered by element in the order of the structure's list, and are given only where an element's atoms differ by 0.05 e or more.", "A Bader charge is not an oxidation state: in a salt it's usually smaller, and in an alloy it also counts how the atoms share the space.", "Our own script averages the atoms' charges, and gives any maximum of the density on a bond between two like atoms of a non-metal or metalloid to those atoms.", "Electrons between the atoms, as in an electride, count as an atom's unless the density has a maximum there."], "structure": {"cell": {"a": 4.289, "b": 16.568, "c": 4.254}, "sites": [["La", "2a", 0, 0, 0], ["Mg", "4i", 0, 0.323, 0], ["Mg", "4j", 0, 0.1758, 0.5], ["Cu", "4j", 0, 0.4263, 0.5]], "relaxed_in": "r²SCAN", "starting_structure": "a calculated one from the Alexandria database"}, "values": {"mean_charges_e": {"La": 1.43, "Mg": 0.8, "Cu": -2.31}, "charges_of_unlike_sites_e": {"Mg1": 0.77, "Mg2": 0.82}, "mean_basin_volumes_Å3": {"La": 24.8, "Mg": 14.1, "Cu": 35.0}}, "ground_state": {"method": "r²SCAN", "program": "our DFT code", "energy_above_hull_meV_per_atom": 40, "magnetic_order": "none"}, "notes_on_the_results": {"notes": ["The remaining notes are on the crystal's structure and ground state.", "Another structure of this formula, one from Alexandria in space group P4_2/mnm, lies 12 meV per atom below the crystal."]}, "run_times": {"this_property": ["Our DFT code, r²SCAN single point with Bader charges (7 atoms, 540 k-points): 24 s on 4 vCPUs (AMD EPYC)."]}}